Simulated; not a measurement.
{"formula": "TaMoNi14", "space_group": "P4/mmm", "property": "Bader charges", "method": {"name": "r²SCAN, with Bader's analysis of the density", "program": "our DFT code", "known_error": "In our tests on over 100 crystals, our DFT code's and VASP's mean charges of an element differed by 0.01 e in the median, and by about 0.3 e at most, in perchlorates, where our DFT code's match a calculation with all the electrons."}, "notes": ["Sites are numbered by element in the order of the structure's list, and are given only where an element's atoms differ by 0.05 e or more.", "A Bader charge is not an oxidation state: in a salt it's usually smaller, and in an alloy it also counts how the atoms share the space.", "Our own script averages the atoms' charges, and gives any maximum of the density on a bond between two like atoms of a non-metal or metalloid to those atoms.", "Electrons between the atoms, as in an electride, count as an atom's unless the density has a maximum there.", "The values leave out spin–orbit coupling.", "The remaining notes are on the crystal's structure and ground state.", "r²SCAN can give a metal moments that are too large, or that the real one lacks, and can choose the wrong order."], "caution": "The crystal's structure or ground state is in some doubt; see the notes after the results.", "values": {"mean_charges_e": {"Ta": 1.37, "Mo": 0.8, "Ni": -0.15}, "charges_of_unlike_sites_e": {"Ni1": 0.0, "Ni2": 0.02, "Ni3": -0.03, "Ni4": -0.33, "Ni5": -0.18}, "mean_basin_volumes_Å3": {"Ta": 12.0, "Mo": 12.7, "Ni": 11.0}}, "structure": {"cell": {"a": 5.05, "c": 6.998}, "sites": [["Ta", "1a", 0, 0, 0], ["Mo", "1c", 0.5, 0.5, 0], ["Ni", "1b", 0, 0, 0.5], ["Ni", "1d", 0.5, 0.5, 0.5], ["Ni", "2e", 0, 0.5, 0.5], ["Ni", "2f", 0, 0.5, 0], ["Ni", "8r", 0.2518, 0.2518, 0.2562]], "relaxed_in": "r²SCAN", "starting_structure": "a calculated one from the Alexandria database"}, "ground_state": {"method": "r²SCAN", "program": "our DFT code", "energy_above_hull_meV_per_atom": 39, "magnetic_order": "ferromagnetic", "kind_of_order_is_decided_in_this_method": false}, "notes_on_the_results": {"notes": ["The remaining notes are on the crystal's structure and ground state.", "The magnetic order is undecided, since the lowest states are too close to rank with confidence."]}, "run_times": {"this_property": ["Our DFT code, r²SCAN single point with Bader charges (16 atoms, 1,200 k-points, spin-polarised): 2.6 min on 16 vCPUs (Intel Xeon)."]}}